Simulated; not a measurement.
{"formula": "CaP", "space_group": "P-62m", "property": "Pockels effect", "method": {"name": "r²SCAN perturbation theory for χ⁽²⁾, the Raman tensors, the Born charges and the vibrations at Γ, in a clamped cell at 0 K and at low optical frequency", "program": "The DFT code, with our own scripts for combining those by Veithen, Gonze and Ghosez's formula", "known_error": "In our tests on three crystals whose gaps in r²SCAN are under 1.5 eV, CdSe's r was 0.9 times the measured one, GaAs's 1.4 times, and CuCl's had the wrong sign."}, "notes": ["r is in Voigt's notation, with x along a and z along c. Symmetry gives the entries that aren't listed, and all change sign in the inverted crystal.", "Each largest value is over all polarisations of the light and directions of the field. The field's sense, which isn't given, is the one that makes r positive, and its parts' signs follow that.", "A field E changes the refractive index n by −n³rE/2."], "structure": {"cell": {"a": 7.638, "c": 5.724}, "sites": [["Ca", "3f", 0.3083, 0, 0], ["Ca", "3g", 0.6428, 0, 0.5], ["P", "2e", 0, 0, 0.3042], ["P", "4h", "1/3", "2/3", 0.2007]], "relaxed_in": "r²SCAN", "starting_structure": "a calculated one from the Materials Project"}, "values": {"largest_r_pm_per_V": 0.35, "largest_n3r_pm_per_V": 5.27, "largest_n3r_over_the_permittivity_along_the_field_pm_per_V": 0.52, "of_the_largest_r": {"light_polarised": "along a", "field": "along a", "electrons_part_pm_per_V": 0.36, "ions_part_pm_per_V": -0.01, "clamped_permittivity_along_the_field": 10.0, "vibrations_that_give_most": [{"frequency_cm-1": 269, "part_pm_per_V": -0.16, "kinetic_energy": "57% on P and 43% on Ca"}, {"frequency_cm-1": 260, "part_pm_per_V": 0.13, "kinetic_energy": "60% on P and 40% on Ca"}, {"frequency_cm-1": 244, "part_pm_per_V": 0.06, "kinetic_energy": "78% on P and 22% on Ca"}]}, "r_pm_per_V": {"r11": 0.35}, "electrons_parts_pm_per_V": {"r11": 0.36}, "ions_parts_pm_per_V": {"r11": -0.01}, "refractive_indices_for_light_polarised": {"across c": 2.467, "along c": 3.105}}, "ground_state": {"method": "r²SCAN", "program": "dft", "energy_above_hull_meV_per_atom": 0, "magnetic_order": "none"}, "notes_on_the_results": {"notes": ["The electrons' response keeps r²SCAN's own gap, which is about 0.6 eV on its k-mesh, though a mesh can miss the band edges. The cell is clamped, as above its acoustic resonances, so the part that a piezoelectric strain adds is left out.", "The product n³r is largest for about the same light and field as r.", "The ratio of n³r to the clamped permittivity along the field is largest for about the same light and field as r.", "The remaining notes are on the crystal's structure and ground state.", "At its size, the gap in r²SCAN is typically 20 to 40% too narrow, by our tests, and can be under half the real one."]}, "run_times": {"this_property": ["r²SCAN DFPT Raman tensors and χ⁽²⁾ with their ground state (12 atoms, 36 k-points, 640-point k-mesh for the density and further k-points of its own for the field's response): 5.9 min on 16 vCPUs (AMD EPYC).", "r²SCAN DFPT Γ-point phonons, permittivity and Born charges with their ground state (12 atoms, 96 k-points, 288-point k-mesh for the density and further k-points of its own for the field's response): 81 s on 16 vCPUs (AMD EPYC).", "Together these used 1.9 vCPU-hours."]}}